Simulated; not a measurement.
{"material": "amorphous SiO₂/largely crystalline HfO₂ with an oxide layer of 75% P and 25% Y", "family": "dipole layers between amorphous silica and largely crystalline hafnia", "design": {"dopant": "P", "codopant": "Y", "share": 25}, "added_cations_1e14_per_cm2": {"P": 5.44, "Y": 1.81}, "method": "Learned potentials made this structure. NEP89 quenched the two films, and PET-MAD relaxed them, and then, with every mass set to 25 u, melted the middle of the stack at 5000 K, held it at 3200 K for 4.5 ps, cooled it to 1400 K in 9 ps and then to 100 K, and relaxed it. r²SCAN at 500 eV (PAW, Γ point, dipole correction) then relaxed it for up to 12 steps, towards 0.12 eV/Å. Atoms tagged 0 stayed where the potentials put them, and those tagged 2 moved as one body. The undoped stacks' and crystalline oxides' values were calculated beforehand in the DFT code, with the same PAW files. A threshold shift is the vacuum step of a blank, which is the same stack with a layer of HfO₂, less this stack's. Each film's order is measured by the strongest Bragg peak of its outermost 12 cations, which is 1 in a perfect crystal. With only that many atoms, even a glass has a sizeable peak by chance. They are mostly atoms that are held during the melt, so either film can be less ordered nearer the layer. A cell counts only if a chain of bonds to oxygen joins the silica to the hafnia. By our own rule, a bond is within 1.25 times the sum of two covalent radii, or 3.1 Å for Ag, Cd, Hg, Tl, Pb, Bi and Po. This test wasn't applied to the blank's cells, or to those of the check against measurements. In trials with P alone, no chain of bonds joined the silica to the hafnia in 3 of 16 cells. The shift of such a cell is that of two separate faces with the oxide between them, and not of a bonded gate stack.", "check_against_measurements": "This method missed its check: for six elements, differences between mean shifts were 0.32 V off, where 0.25 was allowed and predicting no change gives 0.44. That supports a large change's direction, and not its size. The other quantities are unchecked. No measured shift was compared for P. Measured with Y alone, in other stacks: −0.14 V for 0.1 nm of its oxide, and −0.22 V for 0.7 nm (Zheng et al., IEEE Transactions on Electron Devices, 2022).", "limits": "There is no silicon channel, gate metal or fixed charge, and the layer was put at the interface by hand. The potentials have no explicit long-range electrostatics. PET-MAD's energies favour large dipoles more than r²SCAN's do, so it probably exaggerates differences between layers. The slab's free faces can set its gap. The melt's height is fixed by an assumed volume for each oxide, which the added thickness mostly repeats.", "zero_of_the_shifts": "The blank only adds HfO₂ to HfO₂, which should shift nothing, yet its vacuum step lies 0.26 ± 0.05 V from that of the stack with no layer, for an unknown cause. So the zero of these shifts is unsure by about that much, and those from the blank were mostly more negative than the measured ones.", "threshold_shift_of_all_cells_V": {"mean": -0.42, "standard_error": 0.111, "cells": 114, "mean_from_the_stack_with_no_layer": -0.139}, "r2SCAN": {"vacuum_step_hafnia_less_silica_eV": -1.004, "slab_gap_eV": 4.037, "highest_filled_state_shares": {"Si": 0.0, "O": 0.95, "Hf": 0.05, "Y": 0.0, "P": 0.01}, "lowest_empty_state_shares": {"Si": 0.0, "O": 0.44, "Hf": 0.56, "Y": 0.0, "P": 0.0}, "threshold_shift_V": -0.536, "largest_force_left_eV_per_angstrom": 0.101, "dopants": {"P": {"effective_coordination_number": 3.92, "oxygen_bond_angstrom": 1.534, "share_of_its_oxygens_on_Si": 0.09, "share_of_its_oxygens_on_Hf": 0.68}, "Y": {"effective_coordination_number": 5.32, "oxygen_bond_angstrom": 2.253, "share_of_its_oxygens_on_Si": 0.3, "share_of_its_oxygens_on_Hf": 0.5}}, "strongest_Bragg_peak_of_the_outermost": {"Hf": 1.0, "Si": 0.49}, "fewest_bonds_to_cut_to_part_the_films": 5, "Si_O_Si_bridges": 46, "oxygens_on_one_Si": 4, "O_O_bonds": 0}, "structure_from_the_learned_potentials": {"cell_angstrom": [10.5, 10.5, 31.0], "elements": "Si O Si O O O O Si Si Si O Si Si O O O O O Si O O O Si Si O O Si O O Si Si O Si O O O O O Si O O Si O O O O O Si Si O O O O Si Si O O O O O O Si Si O O O O Si O Si O O O Hf Hf O Hf Hf O Hf Hf O O O O O O O O O Hf Hf Hf O O O O O O O Hf Hf Hf Hf O O O O Hf O O O Hf O O Hf O O O O O Hf O O O O O Hf O O O O Hf O Hf Hf Hf Hf O O O O O Hf O O O O Y P O O O P P O O P P O O P O O O O Y O O O", "tags": "11111001000011011001110101010110000100111000010100101100000111001011101122211121121121111122211112121112121211111212221211212212111211111211122111111111111111111111111111", "positions_angstrom": [[6.354, 6.814, 9.932], [10.081, 9.406, 12.594], [1.823, 4.493, 10.898], [3.53, 1.224, 12.506], [7.178, 0.341, 10.086], [4.228, 0.771, 6.33], [3.615, 0.023, 8.684], [9.94, 6.049, 10.392], [8.544, 1.323, 6.446], [1.654, 8.799, 6.95], [7.317, 7.693, 6.427], [6.32, 3.353, 6.482], [7.531, 4.398, 11.172], [6.853, 3.131, 10.423], [10.498, 6.438, 8.871], [6.661, 5.791, 11.174], [8.888, 4.808, 10.38], [3.289, 8.769, 6.781], [4.272, 9.977, 7.299], [6.75, 8.327, 10.146], [0.747, 1.102, 12.672], [8.617, 7.623, 13.929], [1.027, 1.058, 6.161], [5.572, 3.043, 9.445], [3.034, 5.487, 8.347], [4.331, 2.275, 10.195], [7.544, 6.204, 7.069], [9.274, 7.276, 11.262], [8.376, 9.32, 8.31], [4.941, 0.481, 12.892], [7.603, 2.234, 13.19], [3.107, 3.1, 7.456], [0.102, 6.146, 7.291], [7.594, 2.522, 5.897], [7.888, 10.376, 6.03], [8.659, 1.284, 12.459], [9.104, 5.886, 6.762], [1.35, 9.315, 8.492], [3.016, 1.933, 11.128], [9.745, 0.234, 10.337], [0.636, 5.479, 11.337], [2.081, 4.222, 7.991], [1.308, 1.248, 7.766], [0.946, 4.78, 6.984], [2.177, 1.953, 5.383], [2.22, 3.197, 11.749], [8.712, 1.345, 8.09], [6.649, 9.636, 11.022], [7.343, 9.203, 7.03], [6.665, 4.953, 6.489], [6.124, 1.57, 13.098], [1.139, 9.95, 5.903], [5.222, 10.039, 11.608], [3.986, 5.651, 9.589], [8.544, 0.18, 9.214], [5.803, 9.532, 7.422], [6.145, 2.661, 7.96], [0.892, 7.412, 6.641], [7.179, 6.339, 8.648], [7.724, 3.774, 12.669], [1.453, 3.837, 9.435], [9.984, 0.451, 11.985], [2.012, 0.276, 8.878], [4.918, 3.121, 5.645], [3.152, 5.412, 10.927], [10.025, 1.533, 5.801], [1.995, 0.96, 10.324], [8.909, 8.316, 12.462], [5.127, 4.568, 9.304], [3.613, 2.255, 6.156], [4.768, 7.031, 9.663], [7.584, 9.22, 12.271], [2.123, 9.631, 23.768], [9.129, 7.959, 24.899], [0.39, 5.523, 23.29], [0.408, 6.332, 21.397], [9.171, 2.643, 22.748], [9.767, 6.886, 17.422], [9.139, 4.533, 23.796], [3.758, 6.325, 18.046], [5.181, 7.62, 20.778], [7.38, 6.714, 25.026], [8.517, 0.666, 16.538], [9.708, 9.057, 16.85], [5.628, 1.567, 24.473], [5.412, 1.611, 20.714], [7.385, 3.542, 22.274], [6.852, 3.736, 19.478], [9.771, 7.498, 19.209], [4.935, 3.88, 17.861], [3.87, 0.232, 24.306], [7.372, 0.231, 24.317], [5.627, 7.968, 24.892], [5.31, 9.504, 19.883], [3.87, 3.568, 22.257], [9.236, 2.222, 20.724], [3.138, 7.58, 19.388], [3.882, 9.154, 25.609], [8.929, 9.828, 20.598], [9.13, 1.563, 24.489], [0.002, 0.515, 20.493], [8.653, 4.272, 20.019], [3.789, 0.214, 20.56], [3.89, 5.526, 23.289], [3.807, 6.198, 21.42], [2.129, 1.567, 24.471], [7.15, 0.779, 18.884], [2.118, 7.06, 23.092], [6.606, 4.959, 17.643], [3.666, 1.078, 22.45], [8.437, 5.468, 18.381], [7.127, 8.26, 21.075], [2.132, 2.704, 22.825], [5.64, 4.54, 23.786], [5.51, 6.405, 19.06], [0.369, 0.229, 24.316], [5.62, 7.06, 23.086], [3.88, 6.712, 25.029], [8.059, 6.858, 16.198], [0.375, 9.149, 25.617], [0.186, 5.058, 17.076], [7.026, 10.397, 20.601], [7.369, 9.152, 25.617], [1.424, 2.938, 17.553], [2.139, 4.537, 23.787], [0.38, 6.708, 25.035], [7.31, 0.947, 22.432], [7.395, 5.524, 23.288], [0.406, 3.633, 22.297], [7.976, 2.273, 14.793], [0.467, 0.672, 16.025], [5.629, 9.632, 23.757], [5.748, 2.185, 18.681], [0.663, 9.042, 21.089], [2.128, 1.083, 17.72], [9.211, 7.764, 21.067], [5.624, 2.609, 22.662], [2.126, 7.963, 24.897], [3.595, 8.928, 21.531], [8.152, 5.766, 21.249], [0.422, 1.118, 22.458], [9.133, 7.056, 23.091], [9.123, 9.627, 23.771], [2.038, 7.584, 21.099], [6.165, 1.402, 16.404], [10.316, 0.586, 18.348], [5.259, 6.242, 16.509], [4.468, 10.143, 14.157], [4.944, 10.038, 16.228], [0.987, 4.289, 18.122], [0.128, 4.085, 19.366], [3.64, 8.118, 16.761], [1.879, 9.556, 17.686], [7.603, 1.908, 16.239], [9.918, 0.044, 16.95], [7.801, 3.028, 17.217], [1.86, 8.908, 15.187], [5.488, 5.547, 15.092], [2.118, 8.483, 16.617], [2.288, 5.029, 18.497], [6.362, 6.696, 14.317], [7.459, 7.606, 15.0], [3.17, 0.912, 16.051], [4.295, 5.211, 14.327], [1.344, 7.225, 16.993], [6.524, 4.513, 15.541], [2.023, 0.369, 14.265], [6.842, 8.919, 15.374], [4.064, 0.961, 18.506], [1.96, 0.913, 19.956]]}, "structure_after_r2SCAN": {"cell_angstrom": [10.5, 10.5, 31.0], "elements": "Si O Si O O O O Si Si Si O Si Si O O O O O Si O O O Si Si O O Si O O Si Si O Si O O O O O Si O O Si O O O O O Si Si O O O O Si Si O O O O O O Si Si O O O O Si O Si O O O Hf Hf O Hf Hf O Hf Hf O O O O O O O O O Hf Hf Hf O O O O O O O Hf Hf Hf Hf O O O O Hf O O O Hf O O Hf O O O O O Hf O O O O O Hf O O O O Hf O Hf Hf Hf Hf O O O O O Hf O O O O Y P O O O P P O O P P O O P O O O O Y O O O", "tags": "11111001000011011001110101010110000100111000010100101100000111001011101122211121121121111122211112121112121211111212221211212212111211111211122111111111111111111111111111", "positions_angstrom": [[6.367, 6.797, 9.946], [10.125, 9.378, 12.554], [1.828, 4.479, 10.9], [3.606, 1.236, 12.498], [7.196, 0.333, 10.094], [4.228, 0.771, 6.33], [3.615, 0.023, 8.684], [9.947, 6.033, 10.387], [8.544, 1.323, 6.446], [1.654, 8.799, 6.95], [7.317, 7.693, 6.427], [6.32, 3.353, 6.482], [7.556, 4.378, 11.179], [6.861, 3.128, 10.42], [10.498, 6.438, 8.871], [6.688, 5.77, 11.179], [8.902, 4.788, 10.364], [3.289, 8.769, 6.781], [4.272, 9.977, 7.299], [6.783, 8.306, 10.15], [0.834, 1.038, 12.634], [8.716, 7.57, 13.902], [1.027, 1.058, 6.161], [5.579, 3.05, 9.447], [3.034, 5.487, 8.347], [4.336, 2.282, 10.182], [7.544, 6.204, 7.069], [9.282, 7.266, 11.234], [8.376, 9.32, 8.31], [5.013, 0.47, 12.86], [7.702, 2.19, 13.164], [3.107, 3.1, 7.456], [0.102, 6.146, 7.291], [7.594, 2.522, 5.897], [7.888, 10.376, 6.03], [8.74, 1.278, 12.367], [9.104, 5.886, 6.762], [1.35, 9.315, 8.492], [3.041, 1.932, 11.136], [9.786, 0.199, 10.292], [0.64, 5.466, 11.333], [2.081, 4.222, 7.991], [1.308, 1.248, 7.766], [0.946, 4.78, 6.984], [2.177, 1.953, 5.383], [2.233, 3.189, 11.751], [8.712, 1.345, 8.09], [6.684, 9.612, 11.023], [7.343, 9.203, 7.03], [6.665, 4.953, 6.489], [6.224, 1.522, 13.083], [1.139, 9.95, 5.903], [5.25, 10.036, 11.563], [3.989, 5.651, 9.591], [8.544, 0.18, 9.214], [5.803, 9.532, 7.422], [6.145, 2.661, 7.96], [0.892, 7.412, 6.641], [7.179, 6.339, 8.648], [7.796, 3.738, 12.662], [1.458, 3.831, 9.432], [10.057, 0.42, 11.939], [2.012, 0.276, 8.878], [4.918, 3.121, 5.645], [3.149, 5.406, 10.921], [10.025, 1.533, 5.801], [2.022, 0.963, 10.321], [8.948, 8.298, 12.445], [5.133, 4.574, 9.299], [3.613, 2.255, 6.156], [4.781, 7.025, 9.682], [7.615, 9.2, 12.279], [2.399, 9.349, 23.644], [9.405, 7.678, 24.775], [0.666, 5.241, 23.166], [0.674, 6.068, 21.286], [9.444, 2.371, 22.632], [9.938, 6.653, 17.319], [9.414, 4.252, 23.672], [3.81, 6.249, 17.851], [5.42, 7.355, 20.652], [7.656, 6.433, 24.903], [8.732, 0.424, 16.387], [9.936, 8.836, 16.764], [5.903, 1.286, 24.349], [5.681, 1.292, 20.598], [7.652, 3.264, 22.16], [7.016, 3.508, 19.423], [10.052, 7.212, 19.106], [5.204, 3.457, 17.674], [4.146, -0.05, 24.182], [7.647, -0.05, 24.193], [5.902, 7.686, 24.768], [5.56, 9.217, 19.75], [4.15, 3.286, 22.142], [9.494, 1.964, 20.604], [3.325, 7.456, 19.276], [4.157, 8.872, 25.485], [9.189, 9.553, 20.515], [9.406, 1.282, 24.365], [0.246, 0.256, 20.384], [8.855, 4.019, 19.871], [4.042, -0.079, 20.432], [4.166, 5.245, 23.165], [4.069, 5.929, 21.281], [2.404, 1.286, 24.347], [7.433, 0.454, 18.771], [2.394, 6.779, 22.968], [6.679, 4.757, 17.614], [3.936, 0.79, 22.325], [8.592, 5.24, 18.253], [7.379, 7.969, 20.943], [2.408, 2.423, 22.702], [5.916, 4.258, 23.662], [5.622, 6.19, 18.831], [0.644, -0.052, 24.192], [5.896, 6.778, 22.962], [4.155, 6.431, 24.906], [8.183, 6.777, 16.175], [0.651, 8.868, 25.493], [0.386, 4.861, 16.94], [7.277, 10.099, 20.486], [7.645, 8.871, 25.493], [1.638, 2.749, 17.431], [2.415, 4.256, 23.663], [0.656, 6.427, 24.912], [7.578, 0.668, 22.312], [7.67, 5.242, 23.164], [0.688, 3.357, 22.18], [8.175, 2.139, 14.739], [0.65, 0.48, 15.934], [5.904, 9.351, 23.633], [6.045, 1.894, 18.582], [0.922, 8.793, 21.006], [2.344, 0.898, 17.648], [9.47, 7.5, 20.967], [5.902, 2.321, 22.545], [2.401, 7.681, 24.773], [3.883, 8.654, 21.45], [8.41, 5.499, 21.124], [0.674, 0.846, 22.341], [9.408, 6.775, 22.967], [9.399, 9.345, 23.647], [2.277, 7.337, 21.003], [6.399, 1.201, 16.305], [10.508, 0.372, 18.254], [5.168, 5.821, 16.281], [4.56, 10.073, 14.084], [5.09, 9.935, 16.158], [1.186, 4.093, 17.992], [0.336, 3.889, 19.235], [3.845, 8.017, 16.597], [2.056, 9.377, 17.552], [7.837, 1.696, 16.172], [10.119, -0.172, 16.856], [8.049, 2.74, 17.225], [1.996, 8.734, 15.052], [5.759, 5.236, 14.932], [2.304, 8.324, 16.469], [2.483, 4.847, 18.368], [6.508, 6.551, 14.288], [7.566, 7.49, 14.976], [3.317, 0.788, 15.961], [4.83, 4.692, 13.953], [1.631, 7.014, 16.888], [6.9, 4.406, 15.528], [2.136, 0.248, 14.192], [6.917, 8.788, 15.336], [4.323, 0.654, 18.364], [2.212, 0.678, 19.854]]}, "notes_on_the_results": {"note": "This is one small cell. Its step scatters from cell to cell by 0.6 to 1.2 V, depending on the layer, so only the mean of many is a prediction. A state's shares are as the DFT code divides it among the atoms, and another division would give other shares. In 26 of the 114 cells in the mean, cutting 3 bonds or fewer would part the two films. The other 88 have a mean shift of −0.44 ± 0.13 V."}, "run_times": ["melt and quench of 2 cells with the learned potential PET-MAD, 64 runs (170 atoms): 2,610 to 5,539 s each on 4 vCPUs (AMD EPYC, Intel Xeon).", "r²SCAN relaxation, 128 runs (170 atoms): 126 to 662 s each on 16 vCPUs (AMD EPYC, Intel Xeon).", "HSE06 single point, 3 runs (170 atoms): 481 to 887 s each on 16 vCPUs (AMD EPYC, Intel Xeon)."]}